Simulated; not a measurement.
{"formula": "Na3Tl3HgCl8", "space_group": "R-3m", "property": "Bader charges", "method": {"name": "r²SCAN+rVV10, with Bader's analysis of the density", "program": "our DFT code", "known_error": "In our tests on over 100 crystals, our DFT code's and VASP's mean charges of an element differed by 0.01 e in the median, and by about 0.3 e at most, in perchlorates, where our DFT code's match a calculation with all the electrons."}, "notes": ["Sites are numbered by element in the order of the structure's list, and are given only where an element's atoms differ by 0.05 e or more.", "A Bader charge is not an oxidation state: in a salt it's usually smaller, and in an alloy it also counts how the atoms share the space.", "Our own script averages the atoms' charges, and gives any maximum of the density on a bond between two like atoms of a non-metal or metalloid to those atoms.", "The values leave out spin–orbit coupling.", "The remaining notes are on the crystal's structure and ground state.", "Without spin–orbit coupling, the gap in r²SCAN+rVV10 of a halide of Tl or Pb is typically about 10% too narrow."], "structure": {"cell": {"a": 8.053, "c": 22.14}, "sites": [["Na", "9d", 0.5, 0, 0.5], ["Tl", "9e", 0.5, 0, 0], ["Hg", "3b", 0, 0, 0.5], ["Cl", "6c", 0, 0, 0.2361], ["Cl", "18h", 0.1612, 0.8388, 0.5677]], "relaxed_in": "r²SCAN+rVV10", "starting_structure": "a calculated one from the Alexandria database"}, "values": {"mean_charges_e": {"Na": 0.88, "Tl": 0.73, "Hg": 0.94, "Cl": -0.72}, "charges_of_unlike_sites_e": {"Cl1": -0.8, "Cl2": -0.7}, "mean_basin_volumes_Å3": {"Na": 9.2, "Tl": 31.2, "Hg": 19.9, "Cl": 32.4}}, "ground_state": {"method": "r²SCAN+rVV10", "program": "our DFT code", "energy_above_hull_meV_per_atom": 43, "magnetic_order": "none"}, "notes_on_the_results": {"notes": ["The basins leave out 3% of the cell, where the density is under 0.001 electrons per bohr³."]}, "run_times": {"this_property": ["Our DFT code, r²SCAN+rVV10 single point with Bader charges (15 atoms, 100 k-points): 28 s on 4 vCPUs (Intel Xeon)."]}}